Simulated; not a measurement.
{"series": "Loss of X from SnClX3 as a radical, in the gas", "what_changes": "the ligand X", "about": "These values are gathered from the members' own records, and the series may have further members that aren't given here. A pair of members is compared in the methods that have both. The methods disagree on it if two put it in opposite orders, each by more than any stated margin, and it's otherwise too close to tell if one is within that margin. Signs are counted likewise. A percentage is null where the mean size is within the margin. Agreement between methods doesn't show that they're right.", "quantities": [{"quantity": "the reaction's enthalpy at 298 K, in kJ/mol", "methods_and_checks": ["Single points, in Gaussian bases, on PBE0-D3(BJ) structures, with shared vibrational and spin–orbit terms. CCSD(T) is in a triple-zeta basis, with MP2's correction to quadruple zeta. A member may never have been made. The check that follows covers only the members that are marked as within it. On 36 measured main-group bond enthalpies (nearly all to H, halogens or alkyls, and none of them to Ga or In), ωB97M-V is off by a mean of 10 kJ/mol (3.1%), and passes the marks that were set beforehand."], "members": [{"member": "SnH3Cl (X = H)", "note": "It's within the check.", "ωB97M-V": 310.4, "PBE0-D3(BJ)": 298.8, "r²SCAN-D4": 298.3, "ωB97M(2)": 313.9, "CCSD(T)": 314.4}, {"member": "SnMe3Cl (X = Me)", "note": "It's within the check.", "ωB97M-V": 291.1, "PBE0-D3(BJ)": 281.3, "r²SCAN-D4": 261.8, "ωB97M(2)": 296.6, "CCSD(T)": 292.2}, {"member": "SnF3Cl (X = F)", "note": "It's within the check.", "ωB97M-V": 446.9, "PBE0-D3(BJ)": 432.4, "r²SCAN-D4": 441.3, "ωB97M(2)": 451.4, "CCSD(T)": 452.6}, {"member": "SnCl(NH2)3 (X = NH2, amido)", "ωB97M-V": 306.1, "PBE0-D3(BJ)": 290.6, "r²SCAN-D4": 273.9, "ωB97M(2)": 313.4, "CCSD(T)": 307.8}, {"member": "SnCl(NMe2)3 (X = NMe2, dimethylamido)", "note": "The DFT code warned of SnCl(NMe2)2 in CCSD(T) (reference not lowest), so that method's value is less sure.", "ωB97M-V": 236.3, "PBE0-D3(BJ)": 208.2, "r²SCAN-D4": 179.4, "ωB97M(2)": 243.9, "CCSD(T)": 240.3}, {"member": "SnCl(OH)3 (X = OH, hydroxo)", "ωB97M-V": 362.1, "PBE0-D3(BJ)": 347.4, "r²SCAN-D4": 344.2, "ωB97M(2)": 371.0, "CCSD(T)": 370.1}, {"member": "SnCl(OiPr)3 (X = OiPr, isopropoxo)", "ωB97M-V": 320.2, "PBE0-D3(BJ)": 298.4, "r²SCAN-D4": 289.9, "ωB97M(2)": 328.9, "CCSD(T)": 332.8}], "agreement": {"margin": 4.0, "all methods": {"on_each_member's_sign": {"agree": 7, "disagree": 0}, "on_each_pair's_order": {"agree": 19, "disagree": 1, "too_close_to_tell": 1}}, "PBE0-D3(BJ) against ωB97M-V": {"on_each_member's_sign": {"agree": 7, "disagree": 0}, "on_each_pair's_order": {"agree": 20, "disagree": 0, "too_close_to_tell": 1}, "mean_difference": -16.6, "mean_absolute_difference_as_percent_of_the_mean_size": 5.1, "mean_absolute_difference_in_changes_between_members_as_percent_of_their_mean_size": 9.7}, "r²SCAN-D4 against ωB97M-V": {"on_each_member's_sign": {"agree": 7, "disagree": 0}, "on_each_pair's_order": {"agree": 20, "disagree": 1}, "mean_difference": -26.3, "mean_absolute_difference_as_percent_of_the_mean_size": 8.1, "mean_absolute_difference_in_changes_between_members_as_percent_of_their_mean_size": 26.2}, "ωB97M(2) against ωB97M-V": {"on_each_member's_sign": {"agree": 7, "disagree": 0}, "on_each_pair's_order": {"agree": 20, "disagree": 0, "too_close_to_tell": 1}, "mean_difference": 6.57, "mean_absolute_difference_as_percent_of_the_mean_size": 2.0, "mean_absolute_difference_in_changes_between_members_as_percent_of_their_mean_size": 3.4}, "CCSD(T) against ωB97M-V": {"on_each_member's_sign": {"agree": 7, "disagree": 0}, "on_each_pair's_order": {"agree": 21, "disagree": 0}, "mean_difference": 5.3, "mean_absolute_difference_as_percent_of_the_mean_size": 1.6, "mean_absolute_difference_in_changes_between_members_as_percent_of_their_mean_size": 6.2}}}, {"quantity": "the length of the bond that breaks, in Å", "methods_and_checks": ["Relaxed in PBE0-D3(BJ), in the DFT code. On 33 measured gas-phase bond lengths, PBE0-D3(BJ) is off by a mean of 0.009 Å (0.5%), and passes the marks that were set beforehand."], "members": [{"member": "SnH3Cl (X = H)", "PBE0-D3(BJ)": 1.702}, {"member": "SnMe3Cl (X = Me)", "PBE0-D3(BJ)": 2.135}, {"member": "SnF3Cl (X = F)", "PBE0-D3(BJ)": 1.884}, {"member": "SnCl(NH2)3 (X = NH2, amido)", "PBE0-D3(BJ)": 2.009}, {"member": "SnCl(NMe2)3 (X = NMe2, dimethylamido)", "PBE0-D3(BJ)": 2.006}, {"member": "SnCl(OH)3 (X = OH, hydroxo)", "PBE0-D3(BJ)": 1.942}, {"member": "SnCl(OiPr)3 (X = OiPr, isopropoxo)", "PBE0-D3(BJ)": 1.944}]}]}